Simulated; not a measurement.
{"formula": "CoPdAs4", "space_group": "P2/m", "property": "Bader charges", "method": {"name": "r²SCAN, with Bader's analysis of the density", "program": "our DFT code", "known_error": "In our tests on over 100 crystals, our DFT code's and VASP's mean charges of an element differed by 0.01 e in the median, and by about 0.3 e at most, in perchlorates, where our DFT code's match a calculation with all the electrons."}, "notes": ["Sites are numbered by element in the order of the structure's list, and are given only where an element's atoms differ by 0.05 e or more.", "A Bader charge is not an oxidation state: in a salt it's usually smaller, and in an alloy it also counts how the atoms share the space.", "Our own script averages the atoms' charges, and gives any maximum of the density on a bond between two like atoms of a non-metal or metalloid to those atoms.", "Electrons between the atoms, as in an electride, count as an atom's unless the density has a maximum there.", "The remaining notes are on the crystal's structure and ground state.", "r²SCAN puts the magnetic metals Cr, Fe and Co too low in energy beside many of their compounds, so one that has been made can seem unstable, most of all where that element is among its competing phases."], "structure": {"cell": {"a": 4.957, "b": 3.472, "c": 5.942, "beta": 89.97}, "sites": [["Co", "1a", 0, 0, 0], ["Pd", "1h", 0.5, 0.5, 0.5], ["As", "2m", 0.1779, 0, 0.6422], ["As", "2n", 0.2939, 0.5, 0.1157]], "relaxed_in": "r²SCAN", "starting_structure": "a calculated one, made by putting other elements into a structure from the Materials Project or the Crystallography Open Database and relaxing it with the learned potential PET-OMat"}, "values": {"mean_charges_e": {"Co": 0.14, "Pd": -0.13, "As": 0.0}, "charges_of_unlike_sites_e": {"As1": 0.03, "As2": -0.04}, "mean_basin_volumes_Å3": {"Co": 11.3, "Pd": 16.6, "As": 18.6}}, "ground_state": {"method": "r²SCAN", "program": "our DFT code", "energy_above_hull_meV_per_atom": 17, "magnetic_order": "none"}, "run_times": {"this_property": ["Our DFT code, r²SCAN single point with Bader charges (6 atoms, 840 k-points): 43 s on 4 vCPUs (AMD EPYC)."]}}